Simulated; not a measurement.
{"formula": "EuTiO3", "space_group": "Pm-3m", "property": "a first look at the mean thermal expansion and, from orthorhombic up, each axis's", "method": {"name": "quasi-harmonic phonons in a learned potential, starting from the crystal as relaxed in r²SCAN", "program": "the learned potential PET-OMat", "settings": {"potential": "PET-OMat"}, "in_general": "The potential, not DFT, relaxes the crystal, whose phonons are calculated with it pulled and pushed. Grüneisen's relation gives the expansion, at the volume of 0 K. A potential's phonons can change erratically with strain. Which axis expands most is often wrong. The potential gives the forces and stresses. Our own scripts relax the crystal and take its compliance and force constants by finite differences, phonopy interpolates those, and the scripts sum over the modes.", "caveats": ["The ground state's runs didn't search the filling of the open d or f shell, so a state of lower energy, perhaps with a gap, may have been missed."]}, "caution": "Some of these results are doubtful; see the notes after them.", "values": {"mean_linear_thermal_expansion_at_300_K_by_a_learned_potential_in_10⁻⁶/K": null, "mean_linear_thermal_expansion_from_300_to_1000_K_by_a_learned_potential_in_10⁻⁶/K": null, "mean_Grüneisen_parameter_at_300_K_by_a_learned_potential": null, "thermal_pressure_coefficient_at_300_K_by_a_learned_potential_in_MPa/K": null, "Reuss_bulk_modulus_at_300_K_by_a_learned_potential_in_GPa": null, "heat_capacity_at_constant_pressure_at_300_K_by_a_learned_potential_in_J/(K·mol_of_atoms)": null, "thermal_expansion_along_a_at_300_K_by_a_learned_potential_in_10⁻⁶/K": null, "thermal_expansion_along_b_at_300_K_by_a_learned_potential_in_10⁻⁶/K": null, "thermal_expansion_along_c_at_300_K_by_a_learned_potential_in_10⁻⁶/K": null}, "structure": {"cell": {"a": 3.899}, "sites": [["Eu", "1a", 0, 0, 0], ["Ti", "1b", 0.5, 0.5, 0.5], ["O", "3c", 0, 0.5, 0.5]], "relaxed_in": "r²SCAN", "starting_structure": "a measured one from the Crystallography Open Database"}, "notes_on_the_results": {"notes": ["Thermal expansion, quasi-harmonic to first order, in the learned potential PET-OMat, which learned PBE: not settled, since on a structure that the potential relaxed and DFT didn't, the crystal's phonons, averaged over its pulls and pushes, have an imaginary mode of 142i cm⁻¹ at q = (0.47, 0.47, 0.47), which has 100% of its kinetic energy on O. It may be unstable, or turn so under a slight strain, but a potential can also invent such a mode. Here q is in the reciprocal axes of the conventional cell."]}, "run_times": {"this_calculation": ["The learned potential PET-OMat, relaxation (5 atoms): 10 s on 4 vCPUs (Intel Xeon).", "The learned potential PET-OMat, relaxation, and quasi-harmonic phonons in supercells (5-atom unit cell): 32 s on 4 vCPUs (Intel Xeon).", "Together these used 2.8 vCPU-minutes."]}}